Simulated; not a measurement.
{"formula": "CsMnF3", "space_group": "Pm-3m", "property": "altermagnetism and spin splitting", "method": {"name": "r²SCAN+U (U = 1.7 eV on Mn)", "program": "dft", "known_error": "Its classing of a given order agreed with a second analysis for all 137 antiferromagnets in our tests, so it is as sure as the calculated order and structure."}, "notes": ["In the calculated order, spins are opposed in all of the Mn–Mn pairs at 4.33 Å and in none at 6.13 Å. The real crystal's pattern can be another.", "The remaining notes are on the crystal's structure and ground state.", "In our tests on five chlorides and bromides, the gap in r²SCAN with a U was up to 1.5 eV too narrow. We have tested no fluoride, whose gap may be several eV too narrow.", "r²SCAN+U can choose the wrong magnetic order, or give one to a crystal that really has none."], "values": {"is_altermagnet": false, "largest_spin_moment_within_a_sphere_μB": 4.31}, "measured": ["Measured: ordered moment 4.77 μB (for Mn, 10 K, neutron powder diffraction)."], "structure": {"cell": {"a": 4.333}, "sites": [["Cs", "1a", 0, 0, 0], ["Mn", "1b", 0.5, 0.5, 0.5], ["F", "3c", 0, 0.5, 0.5]], "relaxed_in": "r²SCAN+U (U = 1.7 eV on Mn)", "starting_structure": "a calculated one from the Materials Cloud three-dimensional crystals database, as copied in the data set Massive Atomic Diversity"}, "ground_state": {"method": "r²SCAN+U", "program": "dft", "energy_above_hull_meV_per_atom": 0, "magnetic_order": "antiferromagnetic"}, "notes_on_the_results": {"notes": ["It isn't an altermagnet, since a translation takes one spin's atoms to the other's, which makes the two spins' bands the same at every k-point. None of the orders that were searched is one."]}}